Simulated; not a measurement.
{"formula": "Zr5Ti", "space_group": "P-62m", "property": "relaxed structure and formation energy", "method": {"name": "r²SCAN", "program": "dft", "known_error": "On alloys and other crystals with few anions or none in our tests, it missed measured formation enthalpies by 0.05 eV per atom and volumes by 1.5% on average. Its competing phases and elements may have used any of our builds. Put on one zero, their energies agreed within 0.13 meV per atom in nine of ten, but about one magnetic run in fifty ended in another state."}, "notes": ["A learned potential took the relaxation's first steps, and DFT finished it. No distortion of lower symmetry was looked for, except any that an order of spins or orbitals brings, so the crystal may be unstable against one.", "The hull is built from a list of measured and predicted phases of these elements, in the same method. Most of those were relaxed by a learned potential and then loosely by DFT, which in a few left the potential's cell as it was.", "In our tests the cohesive energies of 22 transition metals missed by 0.4 eV per atom on average, and a compound carries its elements' errors in proportion.", "The states at the Fermi level are averaged over about 0.1 eV.", "A label such as Zr1 counts that element's sites, in the structure's order.", "The formation energy is relative to ω-Zr (lower in r²SCAN than its usual form) and ω-Ti (lower in r²SCAN than its usual form).", "Our list of phases has no other structure of this formula, so none was compared."], "structure": {"cell": {"a": 5.546, "c": 5.056}, "sites": [["Zr", "2c", "1/3", "2/3", 0], ["Zr", "3g", 0.3184, 0, 0.5], ["Ti", "1a", 0, 0, 0]], "relaxed_in": "r²SCAN", "before_relaxation": {"source": "a calculated one from the Alexandria database", "space_group": "P-62m", "cell": {"a": 5.526, "c": 5.077}, "sites": [["Zr", "2c", "1/3", "2/3", 0], ["Zr", "3g", 0.3209, 0, 0.5], ["Ti", "1a", 0, 0, 0]]}}, "values": {"formation_energy_eV_per_atom": 0.037, "energy_above_hull_meV_per_atom": 37, "cohesive_energy_eV_per_atom": 5.49, "band_gap_eV": 0.0, "states_at_fermi_level_per_eV_per_atom": 0.61, "unenhanced_sommerfeld_coefficient_mJ_per_K2_per_mol_of_atoms": 1.43, "density_g_per_cm3": 6.21, "volume_Å3_per_atom": 22.45, "magnetic_order": "none", "dimensions_of_bonding": 3, "is_polar": false, "nearest_neighbours_Å": {"Zr–Zr": 3.06, "Zr–Ti": 3.08}, "neighbours": {"Zr1": "9 Zr (6 at 3.16 and 3 at 3.20 Å) and 3 Ti at 3.20 Å [anticuboctahedron]", "Zr2": "10 Zr (2 at 3.06, 4 at 3.16 and 4 at 3.28 Å) and 2 Ti at 3.08 Å [anticuboctahedron]", "Ti": "12 Zr (6 at 3.08 and 6 at 3.20 Å) [anticuboctahedron]"}, "lowest_mixture_of_other_formulas": [{"formula": "Zr", "share_of_atoms": 0.833}, {"formula": "Ti", "share_of_atoms": 0.167}], "energy_above_that_mixture_meV_per_atom": 37}, "notes_on_the_results": {"notes": ["The relaxed crystal is itself among the listed phases, one from Alexandria.", "No lower state came from starting with parallel or opposed spins."]}, "run_times": {"relaxation_and_ground_state": ["The learned potential PET-MAD, first guess at the structure, which DFT may not use (6 atoms): 11 s on 4 vCPUs (AMD EPYC).", "r²SCAN single point, 10 runs: from 8 s (6 atoms, 7×7×7 k-mesh, light settings) to 41 s (12 atoms, 196 k-points, spin-polarised, light settings) on 4 vCPUs (Intel Xeon), summing to 3.1 min.", "r²SCAN single point, 2 runs (12 atoms, spin-polarised, light settings): 17 s (168 k-points) and 58 s (192 k-points) on 16 vCPUs.", "r²SCAN relaxation (6 atoms, 392 k-points, 5 steps): 23 s on 4 vCPUs (Intel Xeon).", "r²SCAN single point with band energies (6 atoms, 392 k-points, bands at 147 k-points): 23 s on 4 vCPUs (Intel Xeon).", "Together these used 36 vCPU-minutes."]}}